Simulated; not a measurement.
{"formula": "Ca2ZnIrO6", "space_group": "C2/m", "property": "effective masses", "method": {"name": "r²SCAN without spin–orbit coupling or phonons, as the bare bands' conductivity masses, averaged over each edge's carriers at 300 K", "program": "The DFT code and BoltzTraP2 26.3.1", "known_error": "We have no test on magnets, whose masses depend strongly on the functional."}, "notes": ["A carrier's mass is the harmonic mean over directions.", "The distance to the next band is the least at one k-point, among the states within 0.1 eV of the edge.", "The masses are averaged over magnetic domains.", "Spin–orbit coupling on its heavy atoms can change the masses markedly.", "The moments are held in their order, which a real crystal may have lost at 300 K. Another order, even of nearly the same energy, can halve or double a heavy mass.", "The remaining notes are on the crystal's structure and ground state.", "With spin–orbit coupling a gap in r²SCAN is usually too narrow, so it needn't be nearer the real one than the gap without.", "The magnetic orders were compared without spin–orbit coupling, which is strong on Ir, and can change which is lowest.", "r²SCAN can choose the wrong magnetic order, or give one to a crystal that really has none."], "caution": "Some of these results are doubtful; see the notes after them.", "structure": {"cell": {"a": 9.444, "b": 5.451, "c": 5.508, "beta": 124.85}, "sites": [["Ca", "4i", 0.2491, 0, 0.7315], ["Zn", "2a", 0, 0, 0], ["Ir", "2d", 0, 0.5, 0.5], ["O", "4i", 0.2627, 0, 0.1623], ["O", "8j", 0.0564, 0.2545, 0.3165]], "relaxed_in": "r²SCAN", "starting_structure": "a calculated one from the Alexandria database"}, "values": {"electron_mass_mₑ": 2.6, "electron_masses_by_direction_mₑ": {"at 22° from [101]": 1.8, "along b": 3.4, "at 13° from [10−1]": 3.4}, "electron_density_of_states_mass_mₑ": 4.4, "effective_density_of_conduction_states_at_300_K_per_cm3": 2.3e+20, "distance_to_the_next_conduction_band_of_its_spin_eV": 0.08, "hole_mass_mₑ": 1.6, "hole_masses_by_direction_mₑ": {"at 13° from the normal to the ab plane": 1.4, "along b": 1.4, "at 13° from a": 2.2}, "hole_density_of_states_mass_mₑ": 1.6, "effective_density_of_valence_states_at_300_K_per_cm3": 4.9e+19, "distance_to_the_next_valence_band_of_its_spin_eV": 0.29}, "ground_state": {"method": "r²SCAN", "program": "dft", "energy_above_hull_meV_per_atom": 14, "magnetic_order": "antiferromagnetic"}, "notes_on_the_results": {"notes": ["The gap of these bands, 0.60 eV, is well under HSE06's, 1.73, but HSE06 can overstate the gaps of such compounds, so either may be the nearer.", "The real crystal may be a metal, without these band edges.", "The magnetic cell is twice as large as the crystal's primitive cell. That folds the bands, so the next band can be the same one, brought from another wavevector.", "The remaining notes are on the crystal's structure and ground state.", "Without a U, the gap in r²SCAN of a compound with moments on an open d shell can be several times too narrow."]}, "run_times": {"this_property": ["r²SCAN single point with band energies, 5 runs (20 atoms, 168 k-points, spin-polarised): from 26 s (bands at 110 k-points) to 43 s (bands at 302 k-points) on 16 vCPUs, summing to 3.0 min.", "BoltzTraP2, band interpolation and Boltzmann transport (20 atoms, 12 bands, 637 irreducible k-points): 12 s on 4 vCPUs (AMD EPYC).", "Together these used 49 vCPU-minutes."]}}